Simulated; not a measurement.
{"formula": "RbO3", "space_group": "P2_1", "property": "altermagnetism and spin splitting", "method": {"name": "r²SCAN", "program": "dft", "known_error": "Its classing of a given order agreed with a second analysis for all 137 antiferromagnets in our tests, and r²SCAN overstated the largest splitting by 40% in the one metal that we set against photoemission (Yang et al., arXiv:2405.12575)."}, "notes": ["These values belong to the calculated collinear order, which may well not be the real one, and another order would have others.", "The remaining notes are on the crystal's structure and ground state.", "r²SCAN can choose the wrong magnetic order, or give one to a crystal that really has none."], "caution": "Some of these results are doubtful; see the notes after them.", "values": {"is_altermagnet": true, "largest_spin_moment_within_a_sphere_μB": 0.29, "wave_type": "d", "mean_splitting_in_the_top_1_eV_of_filled_states_eV": 0.01, "mean_splitting_in_the_bottom_1_eV_of_empty_states_eV": 0.015, "largest_splitting_in_those_filled_states_eV": 0.038, "is_clearly_below_other_sorts_of_order": false, "best_other_order_less_best_altermagnet_meV_per_magnetic_atom": -0.1}, "structure": {"cell": {"a": 4.359, "b": 5.922, "c": 5.533, "beta": 99.9}, "sites": [["Rb", "2a", 0.0545, 0, 0.2285], ["O", "2a", 0.2261, 0.4933, 0.3248], ["O", "2a", 0.4841, 0.1821, 0.9073], ["O", "2a", 0.5139, 0.5338, 0.2759]], "relaxed_in": "r²SCAN", "starting_structure": "a calculated one from the Materials Cloud three-dimensional crystals database, as copied in the data set Massive Atomic Diversity"}, "ground_state": {"method": "r²SCAN", "program": "dft", "energy_above_hull_meV_per_atom": 45, "magnetic_order": "antiferromagnetic"}, "notes_on_the_results": {"notes": ["In the calculated order, spins are parallel out to 2.25 Å, and opposed in all of the O2–O3 pairs at 2.90 Å and in none of the O1–O3 pairs at 3.08 Å. An element's sites are numbered as they come in the structure. The real crystal's pattern can be another.", "It is an altermagnet, of d-wave type. No translation or inversion takes one spin's atoms to the other's, but a twofold screw rotation does. So the two spins' bands are split, with a sign that changes across two surfaces through Γ. Of the orders that were searched, the best that isn't an altermagnet lies within 0.5 meV per O of it, which is too close to rank. That compares the best order of each sort on the structure and k-points of the search's rougher runs, and so leaves out what each gains by relaxing. An order that alternates from cell to cell is no altermagnet. For each of the 7 distinct ways to double the cell, the one that is most like this order was also run, with no atom moved from this order's own relaxed structure. The lowest of those, which alternates across the (100) planes, lies within 0.5 meV per O of it, which is too close to rank. The energy that is given for the best other order counts the lowest of the doubled cells too.", "The splittings leave out spin–orbit coupling, and are between each band and the same band of the other spin at its k-point. A mean splitting is over a mesh of 1,009 k-points that is skewed to keep off the planes where symmetry allows no splitting. The largest splitting found in the top 1 eV of the filled states is 0.038 eV, between −0.10 and −0.06 eV from the valence top, at a point near k = (0.21, 0.23, 0.36). Bands are paired in order of energy, which understates a splitting where they cross. Here k is in the reciprocal axes of the conventional cell.", "The remaining notes are on the crystal's structure and ground state.", "Where a spin is spread over several atoms, as here, the gap in r²SCAN was typically about half of HSE06's in our tests."]}, "run_times": {"this_property": ["r²SCAN single point with band energies (8 atoms, 280 k-points, bands at 504 k-points, spin-polarised): 28 s on 16 vCPUs (AMD EPYC).", "r²SCAN single point, 8 runs (spin-polarised): from 9 s to 26 s (both of those: 16 atoms, 80 k-points) on 16 vCPUs, summing to 1.9 min.", "Together these used 37 vCPU-minutes."]}}